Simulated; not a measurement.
{"material": "amorphous Sb₂₂Te₇₈", "family": "infrared chalcogenide glasses", "design": {"base": "Te", "second": "Sb", "second_percent": 22, "third": null, "third_percent": 0, "fourth": null, "fourth_percent": 0}, "nominal_atomic_percent": {"Sb": 22.0, "Te": 78.0}, "method": "A learned potential (a NEP) cooled 6 melts of about 100 atoms (starting temperature 1200 K) at 0.7 to 6.3 K/ps, under 0.3 GPa, and another, PET-MAD, annealed them. r²SCAN+rVV10 then relaxed each glass's atoms and volume at 0 K. The melts were cooled under a load, which was chosen to bring six trial glasses near their measured densities. So fast a quench leaves more disorder than a real glass has, and the composition may really crystallise or unmix. VASP then calculated the cells in r²SCAN+rVV10 at one k-point, without spin. A cell counts as relaxed if no force is over 0.15 eV/Å. A learned potential proposes how the ions follow a strain or a field, and directions in which it slides are pinned. That can leave one cell's modulus a fifth too high. The moduli are Voigt's averages, an upper bound. Neighbours are counted within 0.4 Å of the sum of their covalent radii but not across four-membered rings, and their means are over the atoms. The mean bond length averages each kind of bond's median. The formation energy is from the elements' crystals and molecules, whose runs had their own cutoff and k-meshes, with no correction. The electrons' responses are plain r²SCAN's. The spectrum is of independent electrons on a finer mesh, with the empty bands raised by HSE06's shift. Tauc's line is fitted where α is 100,000 to 400,000 per cm. The index is at 1550 nm, from that spectrum alone. The index leaves out the defects' absorption, below the Tauc gap or under 0.25 eV in r²SCAN. A nearly gapless cell's index can be a fifth from the others'.", "check_against_measurements": {"summary": "Against measurements on chalcogenide films and glasses, this method's mean error, and its root-mean-square error in a change, were: density 3% low and 4% (32 cases, and 1 with no value); Young's modulus 14% low and 20% (32 cases); index 7% high and 11% (18 cases); dielectric constant κ 4% high and 24% (8 cases, and 2 with no value); Tauc gap 22% low and 29% (27 cases). Over amorphous materials of all sorts, they were 1% high and 2% for 50 bond lengths, and 1% high and 13% for 53 coordination numbers. Between like materials the Tauc gap did no better than predicting no change. There were too few cases to judge dielectric constant κ. No formation energy or thermal conductivity was compared.", "properties": {"density": {"bar": "met", "least_change_taken_as_resolved": "10%"}, "Young's modulus": {"bar": "missed, with an error in a change of 20%, against a bar of 13% and 44% for predicting no change", "least_change_taken_as_resolved": "22%"}, "refractive index": {"bar": "missed, with an error in a change of 11%, against a bar of 3.5% and 22% for predicting no change", "least_change_taken_as_resolved": "13%"}, "mean bond length": {"bar": "missed, with an error in a change of 2.7% among films, against a bar of 2% and 22% for predicting no change", "least_change_taken_as_resolved": "4%"}, "mean coordination number": {"bar": "missed, with an error in a change of 13% (15% among films), against a bar of 10% and 69% for predicting no change", "least_change_taken_as_resolved": "17%"}}, "failed": {"Tauc gap, between like materials": "an error in a change of 29%, against a bar of 9% and 24% for predicting no change"}}, "density_g_per_cm3": {"mean": 5.897, "standard_error": 0.01, "cells": 6}, "youngs_modulus_gpa": {"mean": 20.91, "standard_error": 0.258, "cells": 6}, "refractive_index": {"mean": 5.227, "standard_error": 0.145, "cells": 4}, "mean_coordination": {"mean": 2.523, "standard_error": 0.034, "cells": 6}, "mean_bond_length_angstrom": {"mean": 2.899, "standard_error": 0.005, "cells": 6}, "formation_energy_ev_per_atom": {"mean": 0.054, "standard_error": 0.002, "cells": 6}, "reuss_lower_bound_on_youngs_modulus_gpa": 18.145, "neighbours": {"Sb": {"Sb": {"number": 0.045, "median_distance_angstrom": 2.95}, "Te": {"number": 3.348, "median_distance_angstrom": 2.924}}, "Te": {"Sb": {"number": 0.944, "median_distance_angstrom": 2.924}, "Te": {"number": 1.333, "median_distance_angstrom": 2.864}}}, "notes_on_the_results": {"remarks": ["3 of the 6 melts showed Bragg peaks at first, and ended amorphous only when cooled again, faster.", "Cell 1 gave no response to a field. Its gap in r²SCAN is under 0.25 eV, which is too narrow for a finite field.", "Cell 2 gave no response to a field. Its gap in r²SCAN is under 0.25 eV, which is too narrow for a finite field.", "Cell 3 gave no response to a field. Its gap in r²SCAN is under 0.25 eV, which is too narrow for a finite field.", "Cell 4 gave no response to a field. Its gap in r²SCAN is under 0.25 eV, which is too narrow for a finite field.", "HSE06's highest filled and lowest empty levels at Γ, which may be a defect's, lie 0.36, 0.21, 0.18, 0.30 eV apart in the cells. It puts the six levels on each side of the gap 0.21 eV further apart, on average, than r²SCAN does.", "No Tauc gap is given, since the fitted line ends below the cells' lowest transitions.", "The cells' own indices are 5.429, 5.083, 5.516, 4.911, and those cells' mean density is 5.903 g/cm³.", "These cells' mean spectrum absorbs at the index's wavelength (α is about 100,000 cm⁻¹), so that figure is the real part."]}, "run_times": ["melt and quench on a learned NEP in LAMMPS, and an anneal on PET-MAD-S 1.6, 6 runs (100 atoms): 604 to 1,036 s each on 4 vCPUs (Intel Xeon).", "r²SCAN+rVV10 relaxation in VASP, 6 runs (100 atoms): 1,411 to 2,833 s each on 16 vCPUs (AMD EPYC, Intel Xeon).", "a step, with no result, 4 runs: 147 to 237 s each on 16 vCPUs (AMD EPYC, Intel Xeon).", "r²SCAN+rVV10 elastic constants in VASP, 6 runs (100 atoms): 1,376 to 2,138 s each on 16 vCPUs (AMD EPYC, Intel Xeon).", "HSE06 levels in VASP, 4 runs (100 atoms): 206 to 456 s each on 16 vCPUs (AMD EPYC).", "r²SCAN optical spectrum in VASP, 4 runs (100 atoms): 561 to 1,179 s each on 16 vCPUs (AMD EPYC)."]}